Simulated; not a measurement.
{"formula": "SrMn(SeO4)2", "space_group": "R-3", "property": "surface energy and band edges", "of": {"face": "(2 -1 -1 12)", "termination": "2 O (out of SrMnSe2O8), with SrMnSe2O6 (out of SrMnSe2O8) at 1.35 Å and SrMnSe2O8 at 2.80 Å beneath it as cut"}, "method": {"name": "r²SCAN+U (U = 1.7 eV on Mn) on a slab, with HSE06 for the band edges that are marked so", "program": "dft", "known_error": "Magnets with a gap are untested, and on ten faces of other crystals ionisation energies were on average 0.8 eV too low in r²SCAN and 0.4 eV off in HSE06, and up to 1.7 and 1.1 too low. No slab in those tests had a U."}, "notes": ["The slab was started in the crystal's magnetic order, and no other was tried at the face.", "The band edges are the crystal's own, and leave out the face's states in the gap.", "The moments are sizes, for each element's outermost atoms, however deep those lie. Each is within a sphere whose radius is about 0.4 of its atom's shortest bond, so a change in that bond at the face changes the value by that alone.", "The cut isn't flat, but goes round some atoms.", "The cut breaks 11.1 Sr–O (2.88 to 2.91 Å) and 5.6 Mn–O (2.19 Å) bonds per nm², for the two new faces together.", "With a U, the d or f electrons at a face may have several states, and no other was sought.", "The slab is bare and stoichiometric. A learned potential (PET-OMat) chose its cut and starting positions, from which r²SCAN+U relaxed it, with its middle held. A reconstruction may have been missed.", "The remaining notes are on the crystal's structure and ground state.", "In our tests on oxides of divalent Mn or Ni, the gap in r²SCAN with a U was mostly too narrow, by up to 1.8 eV.", "r²SCAN+U can choose the wrong magnetic order, or give one to a crystal that really has none."], "caution": "The crystal's structure or ground state is in some doubt; see the notes after the results.", "values": {"surface_energy_J_per_m2": 0.42, "ionisation_energy_eV": 7.07, "electron_affinity_eV": 4.26, "ionisation_energy_hse06_eV": 7.78, "electron_affinity_hse06_eV": 3.85, "gap_at_face_eV": 2.5, "filled_surface_states_above_valence_top_eV": 0.3, "tensile_surface_stress_averaged_over_directions_N_per_m": 0.6, "outer_atoms_move_out_from_slab_middle_A": {"O": {"least": -0.17, "greatest": -0.06}}, "moment_within_spheres_of_topmost_atoms_μB": {"Mn": 4.18}, "their_moment_within_spheres_in_the_crystal_μB": {"Mn": 4.3}}, "structure": {"cell": {"a": 5.021, "c": 21.846}, "sites": [["Sr", "3a", 0, 0, 0], ["Mn", "3b", 0, 0, 0.5], ["Se", "6c", 0, 0, 0.2483], ["O", "6c", 0, 0, 0.3237], ["O", "18f", 0.009, 0.3188, 0.7735]], "relaxed_in": "r²SCAN+U (U = 1.7 eV on Mn)", "starting_structure": "a calculated one from the Alexandria database", "slab": {"atoms": 132, "thickness_A": 16.2, "surface_cell": {"a": 8.7, "b": 12.74, "gamma": 76.8}}}, "ground_state": {"method": "r²SCAN+U", "program": "dft", "energy_above_hull_meV_per_atom": 81, "magnetic_order": "ferromagnetic", "kind_of_order_is_decided_in_this_method": false}, "notes_on_the_results": {"notes": ["The remaining notes are on the crystal's structure and ground state.", "The magnetic order is undecided, since the lowest states are too close to rank with confidence.", "The gap depends on the order: in r²SCAN+U and on the same k-points, another state, with opposed spins and no net moment, has a gap that is 0.12 eV wider."]}, "run_times": {"this_property": ["The learned potential PET-OMat, first guess at the structure, which DFT may not use (12 atoms): 7 s on 4 vCPUs (AMD EPYC).", "The learned potential PET-OMat, screening and relaxations of candidate slabs, 3 runs (at most 96 atoms): from 2.2 min (1 face) to 5.9 min (14 faces) on 16 vCPUs, summing to 11 min.", "r²SCAN+U relaxation in a fixed cell, 6 runs (spin-polarised, cell with vacuum): from 44 s (48 atoms, 8 k-points, 6 steps) to 4.5 min (132 atoms, 4 k-points, 8 steps) on 16 vCPUs (AMD EPYC), summing to 14 min.", "r²SCAN+U single point, 9 runs (spin-polarised): from 13 s (12 atoms, 102 k-points) to 2.5 min (132 atoms, 6 k-points, cell with vacuum) on 16 vCPUs, summing to 9.5 min.", "r²SCAN+U single point, 2 runs (12 atoms, spin-polarised): 19 s (96 k-points) and 28 s (88 k-points) on 4 vCPUs (AMD EPYC).", "r²SCAN+U single point with band energies, 3 runs (spin-polarised, cell with vacuum): from 2.7 min (72 atoms, 12 k-points, bands at 22 k-points) to 5.5 min (132 atoms, 6 k-points, bands at 17 k-points) on 16 vCPUs (AMD EPYC), summing to 12 min.", "r²SCAN+U single point with band energies (12 atoms, 49 k-points, bands at 1 k-point, spin-polarised): 5 s on 4 vCPUs (AMD EPYC).", "HSE06 single point with band energies (12 atoms, 49 k-points, bands at 3 k-points, spin-polarised): 23 s on 16 vCPUs (AMD EPYC).", "HSE06 single point, 2 runs (spin-polarised, cell with vacuum): 2.5 min (48 atoms, 6 k-points) and 3.2 min (84 atoms, 2 k-points) on 16 vCPUs (AMD EPYC).", "Together these used 14 vCPU-hours.", "These runs were for 3 cuts of its faces together."]}}